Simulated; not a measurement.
{"formula": "Ba4Sn3O10", "space_group": "I4/mmm", "property": "surface energy and band edges", "of": {"face": "(1 0 5)", "termination": "half a plane of Ba2O, with O at 0.56 Å beneath it as cut"}, "method": {"name": "r²SCAN on a slab, with HSE06 for the band edges that are marked so", "program": "dft", "known_error": "In our tests on ten faces, ionisation energies were on average 0.4 eV off in HSE06 and 0.8 in r²SCAN, and up to 1.1 and 1.7 too low (MgO), and seven faces' affinities 0.3 and 0.4 eV off on average, and up to 0.9 and 1.2; the surface energy is untested."}, "notes": ["The band edges given are the crystal's own.", "The surface stress is rough: in our test on one face of a metal, it went from 0.8 to 1.9 N/m with the mesh and the thickness.", "The cut leaves half of one plane on each side, and a face that ends in a whole plane can have very different values.", "The cut breaks 23.9 Ba–O (2.66 to 2.93 Å) and 6.6 Sn–O (2.07 to 2.08 Å) bonds per nm², for the two new faces together.", "The slab is bare and stoichiometric. A learned potential (PET-OMat) chose its cut and starting positions, from which r²SCAN relaxed it, with its middle held. A reconstruction may have been missed.", "The values leave out spin–orbit coupling.", "The remaining notes are on the crystal's structure and ground state.", "The gap of an oxide of Zn, Cd, In or tetravalent Sn in r²SCAN is often half the real one."], "caution": "Some of these results are doubtful; see the notes after them.", "structure": {"cell": {"a": 4.143, "c": 29.83}, "sites": [["Ba", "4e", 0, 0, 0.2969], ["Ba", "4e", 0, 0, 0.4313], ["Sn", "2a", 0, 0, 0], ["Sn", "4e", 0, 0, 0.1387], ["O", "4c", 0, 0.5, 0], ["O", "4e", 0, 0, 0.0692], ["O", "4e", 0, 0, 0.2078], ["O", "8g", 0, 0.5, 0.1379]], "relaxed_in": "r²SCAN", "starting_structure": "a calculated one from the Alexandria database", "slab": {"atoms": 170, "thickness_A": 17.0, "surface_cell": {"a": 8.29, "b": 18.28, "gamma": 96.5}}}, "values": {"surface_energy_J_per_m2": 1.56, "ionisation_energy_eV": 4.77, "electron_affinity_eV": 2.57, "ionisation_energy_hse06_eV": 5.4, "electron_affinity_hse06_eV": 2.27, "work_function_eV": 4.43, "gap_at_face_eV": 0.0, "tensile_surface_stress_averaged_over_directions_N_per_m": 0.1, "outer_atoms_move_out_from_slab_middle_A": {"O": -0.24, "Ba": -0.29}}, "ground_state": {"method": "r²SCAN", "program": "dft", "energy_above_hull_meV_per_atom": 0, "magnetic_order": "none"}, "notes_on_the_results": {"notes": ["The face has states of its own at the Fermi level. Moments or a larger reconstruction could open a gap and lower the energy.", "HSE06 was run on a mesh that is coarse for a slab with no gap, so its band edges are less sure."]}, "run_times": {"this_property": ["The learned potential PET-OMat, first guess at the structure, which DFT may not use (17 atoms): 11 s on 4 vCPUs (Intel Xeon).", "The learned potential PET-OMat, screening and relaxations of candidate slabs, 4 runs: from 40 s to 4.1 min (both of those: at most 128 atoms, 1 face) on 16 vCPUs, summing to 11 min.", "r²SCAN relaxation in a fixed cell (17 atoms, 16 k-points, cell with vacuum, 4 steps): 16 s on 4 vCPUs (AMD EPYC).", "r²SCAN relaxation in a fixed cell, 6 runs (cell with vacuum): from 13 s (34 atoms, 16 k-points, 2 steps) to 6.5 min (170 atoms, 10 k-points, 6 steps) on 16 vCPUs (AMD EPYC), summing to 14 min.", "r²SCAN single point, 5 runs: from 8 s (17 atoms, 9 k-points, cell with vacuum) to 23 s (17 atoms, 60 k-points) on 4 vCPUs (AMD EPYC), summing to 81 s.", "r²SCAN single point, 7 runs: from 28 s (85 atoms, 3 k-points, cell with vacuum) to 6.0 min (170 atoms, 21 k-points, cell with vacuum) on 16 vCPUs (AMD EPYC), summing to 14 min.", "r²SCAN single point with band energies, 3 runs (cell with vacuum): from 23 s (34 atoms, 25 k-points, bands at 23 k-points) to 8.9 min (170 atoms, 21 k-points, bands at 11 k-points) on 16 vCPUs (AMD EPYC), summing to 12 min.", "r²SCAN single point with band energies, 2 runs (17 atoms, bands at 1 k-point): 6 s (25 k-points) and 10 s (49 k-points) on 4 vCPUs (AMD EPYC).", "HSE06 single point with band energies (17 atoms, 49 k-points, bands at 2 k-points): 38 s on 16 vCPUs (AMD EPYC).", "HSE06 single point, 2 runs (cell with vacuum): 35 s (17 atoms, 9 k-points) and 51 min (85 atoms, 3 k-points) on 16 vCPUs (AMD EPYC).", "HSE06 single point (102 atoms, 6 k-points, cell with vacuum): 2.1 h on 32 vCPUs (AMD EPYC).", "Together these used 95 vCPU-hours.", "These runs were for 3 cuts of its faces together."]}}